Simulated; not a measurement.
{"formula": "LiPtCd2", "space_group": "Fm-3m", "property": "orbital make-up of the electronic states", "method": {"name": "r²SCAN, with Löwdin's projections of the states", "program": "our DFT code", "known_error": "In our tests on 61 crystals, our DFT code and VASP agreed within 0.05 eV on a centre and 1 point on a share nine times in ten, but another choice of orbitals often changes a share by 10 to 60% of itself, and typically moves a centre by 0.1 eV, or by 0.3 for an early metal's d and 0.7 for a metal's p."}, "notes": ["Our DFT code projects the states on free atoms' orbitals, made orthogonal by Löwdin's method, and our own script averages over energy, so counts and shares are approximate.", "A shell's centre is the mean energy of the middle 80% of its filled states, over all its element's atoms, and its marks are the means around their 10% and 90% points. Its count includes its share of the bonds, so a formally empty shell has one too.", "In our tests against measurement (in arXiv:1505.05245 and arXiv:2007.11150), r²SCAN put the d states of Zn and Cd 1.6 to 3.2 eV too high.", "Energies are from the Fermi level, and states are counted down to −12 eV, or −17 for Cd 4d. A shell may have gaps between its marks, so its centre is a mean and needn't be a level. Weight in a distant band can pull a mark far out, and the centre too.", "Densities of states are of both spins, and are converged to about 5%, except beside narrow peaks and in dips. Those at the Fermi level are averaged over about 0.1 eV, so beside a steep edge they take in its tail.", "These states are calculated without spin–orbit coupling, which would split Pt 5d."], "caution": "Some of these results are doubtful; see the notes after them.", "structure": {"cell": {"a": 6.49}, "sites": [["Li", "4a", 0, 0, 0], ["Pt", "4b", 0.5, 0.5, 0.5], ["Cd", "8c", 0.25, 0.25, 0.25]], "relaxed_in": "r²SCAN", "starting_structure": "a calculated one from the Open Quantum Materials Database"}, "values": {"filled_shells": {"Pt 5d": {"electrons_per_atom": 9.4, "centre_eV": -2.94, "lower_mark_eV": -4.4, "upper_mark_eV": -2.0}, "Cd 4d": {"electrons_per_atom": 10.0, "centre_eV": -9.04, "lower_mark_eV": -9.4, "upper_mark_eV": -8.6}}, "states_at_the_fermi_level_per_eV_per_atom": 0.31, "mean_states_per_eV_per_atom_in_ranges_from_the_fermi_level": {"−1.5 to 0 eV": 0.29, "−0.3 to 0 eV": 0.32, "0 to 0.3 eV": 0.3, "0 to 1.5 eV": 0.27}, "shares_at_the_fermi_level_percent": {"Pt 5d": 17, "Cd 4d": 1, "the rest": 82}, "states_at_the_fermi_level_per_eV_per_atom_of_its_element": {"Pt 5d": 0.21, "Cd 4d": 0.007}}, "ground_state": {"method": "r²SCAN", "program": "our DFT code", "energy_above_hull_meV_per_atom": 0, "magnetic_order": "none"}, "notes_on_the_results": {"notes": ["Within 1.5 eV of the Fermi level the density of states, per eV and atom and averaged over about 0.1 eV, is highest (0.32) at −0.30 eV. Within 1.5 eV of the Fermi level it is lowest (0.22) at the upper end of that range.", "The rest of the states lies in shells that aren't named, such as most elements' outer s, or in no orbital, as between the atoms. At the Fermi level it is so large that the named shells are a poor description. Most metals' empty p shells aren't projected on, so their neighbours' counts and shares take in part of that weight."]}, "run_times": {"this_property": ["Our DFT code, r²SCAN single point with density of states (4 atoms, 10×10×10 k-mesh, 18×18×18 k-mesh for the density of states): 6 s on 4 vCPUs (AMD EPYC)."]}}